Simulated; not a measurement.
{"formula": "CoFe2O4", "space_group": "Imma", "property": "the elastic constants, and the bulk, shear and Young's moduli, in a hybrid", "method": {"name": "small strains in a hybrid, starting from the crystal as relaxed in PBE0", "program": "dft", "run_in": "PBE0", "as_run": ["The DFT code strained the relaxed crystal in PBE0. Its stresses aren't corrected for its coarse k-mesh, since r²SCAN may not hold this insulator's state."], "by_quantity": ["elastic constant C₁₁, elastic constant C₁₂, elastic constant C₁₃, elastic constant C₃₃, elastic constant C₄₄, elastic constant C₆₆: PBE0; in the model cell's axes, which needn't be the real crystal's"], "in_general": "The crystal is strained slightly along each independent direction, in the hybrid that relaxed it and its own magnetic order. Each cell's atoms are relaxed on a coarse k-mesh, and r²SCAN's change of stress on a fine one corrects for that, except in a magnetic or correlated insulator, or where a strain nearly closes r²SCAN's gap. The moduli are Hill's means at 0 K. The DFT code relaxes the crystal and each strained cell's atoms, and gives the stresses. Our own scripts combine them and fit the constants.", "caveats": ["The real crystal is a cubic spinel that is mostly inverse, with Co and Fe mixed on the octahedral sites. This is an ordered model of the wholly inverse one, in Imma, whose a and b axes lie at 45° to the cube's."]}, "notes": ["The DFT code strained the relaxed crystal in PBE0. Its stresses aren't corrected for its coarse k-mesh, since r²SCAN may not hold this insulator's state."], "values": {"bulk_modulus_in_GPa": 196, "shear_modulus_in_GPa": 75, "Young's_modulus_in_GPa": 200}, "structure": {"cell": {"a": 5.934, "b": 5.891, "c": 8.4}, "sites": [["Co", "4a", 0, 0, 0], ["Fe", "4c", 0.25, 0.25, 0.25], ["Fe", "4e", 0, 0.25, 0.6195], ["O", "8h", 0, 0.0147, 0.2511], ["O", "8i", 0.2441, 0.25, 0.0112]], "relaxed_in": "PBE0", "starting_structure": "a guess, made by putting its elements into the structure of NiFe2O4 from the Materials Project"}, "notes_on_the_results": {"notes": ["Elastic constants in GPa (atoms relaxed under strains of about 1%, x along a and y in the plane of a and b): C₁₁ = 319, C₁₂ = 122, C₁₃ = 153, C₂₂ = 308, C₂₃ = 157, C₃₃ = 274, C₄₄ = 84.4, C₅₅ = 86.7, C₆₆ = 57.7.", "A polycrystal, by Hill's mean: bulk modulus 196 GPa, shear modulus 75.4 GPa, Young's modulus 200 GPa, Poisson's ratio 0.33."]}, "run_times": {"this_calculation": ["PBE0 relaxation in a fixed cell for the elastic constants, 7 runs (14 atoms, 4×4×4 k-mesh, spin-polarised): from 51 s (2 steps) to 3.3 min (5 steps) on 16 vCPUs, summing to 14 min."]}}